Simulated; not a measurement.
{"formula": "Al3O3N", "space_group": "R-3m", "property": "Seebeck coefficient against doping and temperature", "of": {"carriers": "holes"}, "method": {"name": "Boltzmann equation at a constant relaxation time, on r²SCAN's bands with spin–orbit coupling", "program": "The DFT code and BoltzTraP2 26.3.1", "known_error": "In our only tests with gaps over 1 eV in r²SCAN, on three oxides and TiCoSb, whose gaps reach 2.2 eV, it fell short of all 14 measured coefficients, typically by a third."}, "notes": ["BoltzTraP2 interpolated the bands from 165 k-points that symmetry leaves distinct, and misses further points near the edges by about 1 meV.", "Each mass is that of one parabolic band with as many holes and the same conductivity or Seebeck coefficient.", "The values without an axis are for grains of all orientations side by side.", "While one sign of carrier conducts, the coefficient depends on how the relaxation time changes with energy, and not on its length. The second set of values has scattering in proportion to the density of states, which in doped crystals missed measurements by more, nearly always falling short, and sometimes had the wrong sign.", "Doping only moves the Fermi level in the static crystal's bands, which is crude at 10²¹ per cm³. Phonon drag and polarons are left out, and whether the crystal can be so doped or so heated isn't calculated.", "The remaining notes are on the crystal's structure and ground state.", "The gap in r²SCAN is typically 20 to 30% too narrow, by our tests."], "caution": "Some of these results are doubtful; see the notes after them.", "values": {"net_doping_per_cm3": [1e+18, 1e+19, 1e+20, 1e+21], "seebeck_coefficient_microvolt_per_K": {"300 K": [710, 512, 317, 145], "600 K": [817, 619, 421, 233], "900 K": [870, 672, 474, 279]}, "seebeck_coefficient_with_scattering_by_density_of_states_microvolt_per_K": {"300 K": [623, 426, 238, 86], "600 K": [736, 538, 342, 161], "900 K": [805, 607, 410, 221]}, "seebeck_coefficient_by_axis_microvolt_per_K": {"a": {"300 K": [713, 515, 320, 148], "600 K": [822, 624, 426, 237], "900 K": [875, 677, 479, 284]}, "c": {"300 K": [692, 494, 300, 128], "600 K": [788, 589, 392, 202], "900 K": [835, 637, 439, 245]}}, "conductivity_over_relaxation_time_1e18_per_ohm_m_s": {"300 K": [0.015, 0.15, 1.5, 14], "600 K": [0.013, 0.13, 1.3, 13], "900 K": [0.012, 0.12, 1.2, 12]}, "conductivity_over_relaxation_time_by_axis_1e18_per_ohm_m_s": {"a": {"300 K": [0.018, 0.18, 1.8, 18], "600 K": [0.017, 0.17, 1.7, 17], "900 K": [0.016, 0.16, 1.6, 16]}, "c": {"300 K": [0.0074, 0.074, 0.73, 6.5], "600 K": [0.0056, 0.056, 0.55, 5.1], "900 K": [0.0043, 0.043, 0.43, 4.0]}}, "fermi_level_below_the_valence_band_top_eV": {"300 K": [-0.14, -0.08, -0.01, 0.07], "600 K": [-0.35, -0.23, -0.11, 0.03], "900 K": [-0.58, -0.4, -0.22, -0.04]}, "conductivity_mass_in_electron_masses": {"300 K": [1.9, 1.9, 1.9, 2.0], "600 K": [2.1, 2.1, 2.1, 2.2], "900 K": [2.4, 2.4, 2.4, 2.4]}, "seebeck_mass_in_electron_masses": {"300 K": [5.3, 5.3, 5.4, 5.8], "600 K": [6.1, 6.1, 6.1, 6.3], "900 K": [6.2, 6.2, 6.2, 6.2]}, "highest_power_factor_over_relaxation_time_1e10_W_per_m_K2_s": {"300 K": 30, "600 K": 70, "900 K": 91}, "doping_at_that_power_factor_per_cm3": {"300 K": 1e+21, "600 K": 1e+21, "900 K": 1e+21}, "seebeck_coefficient_at_that_power_factor_microvolt_per_K": {"300 K": 145, "600 K": 233, "900 K": 279}, "gap_of_these_bands_eV": 4.99}, "structure": {"cell": {"a": 5.617, "c": 13.954}, "sites": [["Al", "3a", 0, 0, 0], ["Al", "6c", 0, 0, 0.3675], ["Al", "9d", 0.5, 0, 0.5], ["O", "18h", 0.1579, 0.8421, 0.0826], ["N", "6c", 0, 0, 0.2376]], "relaxed_in": "r²SCAN", "starting_structure": "a calculated one from the Materials Project"}, "ground_state": {"method": "r²SCAN", "program": "dft", "energy_above_hull_meV_per_atom": 57, "magnetic_order": "none"}, "notes_on_the_results": {"notes": ["The bands have a gap of 4.99 eV, against a gap of 4.99 eV without spin–orbit coupling.", "Within 0.3 eV of their top, the valence bands have maxima at Γ (one valley, shared by 4 bands).", "The highest power factor is sought among the dopings of 10¹⁷ to 10²¹ per cm³ that give the coefficient the carriers' own sign, and leave the Fermi level within 0.5 eV of the gap. At 300, 600 and 900 K it is still rising at one of those limits."]}, "run_times": {"this_property": ["r²SCAN+SOC single point with band energies, 3 runs (14 atoms, 4×4×4 k-mesh): from 8 s (bands at 44 k-points) to 12 s (bands at 102 k-points) on 16 vCPUs (AMD EPYC), summing to 29 s.", "BoltzTraP2, band interpolation and Boltzmann transport (14 atoms, 7 bands, 165 irreducible k-points): 4 s on 4 vCPUs (AMD EPYC).", "BoltzTraP2, band interpolation and search for valleys (14 atoms, 7 bands, 165 irreducible k-points): 3 s on 4 vCPUs (AMD EPYC).", "Together these used 8.2 vCPU-minutes."]}}